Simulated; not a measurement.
{"material": "amorphous SiO₂/largely crystalline HfO₂ with an oxide layer of 75% Lu and 25% Rb", "family": "dipole layers between amorphous silica and largely crystalline hafnia", "design": {"dopant": "Rb", "codopant": "Lu", "share": 75}, "added_cations_1e14_per_cm2": {"Lu": 5.44, "Rb": 1.81}, "method": "Learned potentials made this structure. NEP89 quenched the two films, and PET-MAD relaxed them, and then, with every mass set to 25 u, melted the middle of the stack at 5000 K, held it at 3200 K for 4.5 ps, cooled it to 1400 K in 9 ps and then to 100 K, and relaxed it. r²SCAN at 500 eV (PAW, Γ point, dipole correction) then relaxed it for up to 12 steps, towards 0.12 eV/Å. Atoms tagged 0 stayed where the potentials put them, and those tagged 2 moved as one body. The undoped stacks' and crystalline oxides' values were calculated beforehand in the DFT code, with the same PAW files. A threshold shift is the vacuum step of a blank, which is the same stack with a layer of HfO₂, less this stack's.", "check_against_measurements": "This method missed its check: for six elements, differences between mean shifts were 0.32 V off, where 0.25 was allowed and predicting no change gives 0.44. That supports a large change's direction, and not its size. The other quantities are unchecked. No measured shift was compared for Lu. No measured shift was compared for Rb.", "limits": "There is no silicon channel, gate metal or fixed charge, and the layer was put at the interface by hand. The potentials have no explicit long-range electrostatics. PET-MAD's energies favour large dipoles more than r²SCAN's do, so it probably exaggerates differences between layers. The slab's free faces can set its gap. The melt's height is fixed by an assumed volume for each oxide, which the added thickness mostly repeats.", "note": "This is one small glass. Its step scatters from glass to glass by 0.6 to 1.2 V, depending on the layer, so only the mean of many is a prediction. A state's shares are as the DFT code divides it among the atoms, and another division would give other shares.", "zero_of_the_shifts": "The blank only adds HfO₂ to HfO₂, which should shift nothing, yet its vacuum step lies 0.26 ± 0.05 V from that of the stack with no layer, for an unknown cause. So the zero of these shifts is unsure by about that much, and those from the blank were mostly more negative than the measured ones.", "threshold_shift_of_all_cells_V": {"mean": -0.663, "standard_error": 0.092, "cells": 127, "mean_from_the_stack_with_no_layer": -0.401}, "r2SCAN": {"vacuum_step_hafnia_less_silica_eV": -0.042, "slab_gap_eV": 3.482, "highest_filled_state_shares": {"O": 0.84, "Si": 0.01, "Hf": 0.01, "Rb": 0.0, "Lu": 0.13}, "lowest_empty_state_shares": {"O": 0.67, "Si": 0.29, "Hf": 0.0, "Rb": 0.02, "Lu": 0.03}, "threshold_shift_V": -1.813, "largest_force_left_eV_per_angstrom": 0.098, "dopants": {"Lu": {"effective_coordination_number": 5.05, "oxygen_bond_angstrom": 2.194, "share_of_its_oxygens_on_Si": 0.62, "share_of_its_oxygens_on_Hf": 0.54}, "Rb": {"effective_coordination_number": 6.24, "oxygen_bond_angstrom": 2.973, "share_of_its_oxygens_on_Si": 0.8, "share_of_its_oxygens_on_Hf": 0.33}}, "Si_O_Si_bridges": 39, "oxygens_on_one_Si": 18, "O_O_bonds": 0}, "structure_from_the_learned_potentials": {"cell_angstrom": [10.5, 10.5, 29.0], "elements": "O O O O O O O O O O Si O O Si O Si O Si Si Si O O Si O Si Si O O O O O O O O O Si Si Si Si O O O O Si Si Si Si O O O O O O Si O Si Si Si O Si Si O O O Si O O O O O O O Hf O O Hf O O O Hf Hf O Hf O Hf Hf Hf Hf O Hf O O Hf O O O Hf Hf Hf O O O O O O O O O O O O Hf Hf O Hf Hf O O O Hf O O Hf O O O O O Hf O O O O O O Hf O O Hf O O O O Hf Rb O O O O Lu Rb Lu Lu O Lu O O O O Lu Lu O", "tags": "000000101001100110010111001110000001011111110011010100101011101010111111111211222211112211212122112222211112221211221211111121212122122122112222111111111111111111", "positions_angstrom": [[5.554, 1.892, 6.125], [6.562, 4.452, 5.616], [10.26, 9.547, 7.562], [0.335, 1.472, 8.681], [4.855, 10.169, 7.489], [3.696, 0.195, 5.148], [8.376, 8.061, 16.258], [0.95, 10.071, 5.235], [1.665, 8.222, 12.227], [6.982, 8.707, 7.59], [5.445, 3.518, 6.419], [1.825, 4.118, 16.482], [7.778, 0.16, 12.23], [2.313, 3.588, 6.052], [0.058, 5.784, 7.828], [4.419, 6.51, 9.549], [9.382, 6.34, 14.483], [0.138, 5.9, 6.213], [1.889, 1.726, 8.284], [3.42, 4.06, 15.914], [4.656, 7.613, 8.394], [2.894, 6.01, 9.157], [8.024, 6.914, 15.212], [7.982, 3.832, 9.591], [2.177, 0.62, 5.609], [10.296, 10.442, 8.891], [7.682, 2.935, 11.985], [4.555, 2.407, 12.726], [6.809, 3.71, 17.651], [8.821, 9.131, 5.532], [3.919, 3.954, 5.961], [5.776, 3.847, 8.009], [0.394, 7.495, 5.863], [2.238, 0.575, 7.217], [6.264, 9.827, 5.349], [5.623, 8.609, 11.193], [7.304, 8.705, 5.977], [1.833, 0.669, 14.918], [1.192, 5.89, 9.135], [10.216, 2.784, 11.05], [8.858, 10.305, 9.707], [5.764, 5.548, 9.678], [4.626, 7.34, 10.943], [3.113, 2.928, 13.189], [7.601, 5.665, 6.059], [6.919, 4.729, 8.813], [8.376, 9.682, 11.17], [5.15, 9.346, 12.492], [7.612, 5.646, 7.681], [3.264, 4.125, 14.293], [9.173, 5.46, 5.612], [9.677, 8.673, 11.6], [2.057, 3.175, 7.6], [10.387, 9.056, 6.019], [0.879, 9.743, 9.94], [5.102, 0.3, 6.005], [8.771, 3.652, 11.098], [5.566, 8.991, 8.355], [2.215, 3.536, 11.95], [0.754, 8.469, 10.966], [7.418, 4.095, 16.14], [7.103, 7.134, 5.522], [7.038, 3.091, 14.988], [1.957, 2.213, 5.186], [1.28, 3.161, 10.702], [1.336, 4.87, 5.702], [5.604, 9.579, 9.854], [0.655, 7.15, 9.99], [3.194, 10.222, 15.021], [1.01, 4.472, 9.814], [2.328, 2.093, 9.841], [7.292, 8.299, 11.155], [4.826, 2.87, 18.416], [5.145, 4.469, 19.603], [8.468, 7.008, 20.146], [1.359, 7.174, 22.319], [6.651, 7.008, 18.177], [6.106, 1.214, 17.983], [8.359, 5.808, 23.795], [10.109, 4.509, 23.424], [4.862, 1.925, 22.322], [4.862, 5.805, 23.791], [10.055, 5.596, 19.786], [8.332, 1.702, 20.115], [1.51, 2.466, 18.017], [5.596, 8.924, 14.436], [6.607, 9.757, 23.421], [6.612, 4.512, 23.422], [10.014, 6.584, 18.023], [6.442, 0.327, 19.745], [6.608, 8.285, 22.029], [1.336, 6.582, 20.144], [1.358, 1.923, 22.323], [2.918, 6.638, 18.203], [1.358, 8.614, 23.844], [8.357, 0.556, 23.799], [8.456, 8.06, 18.26], [10.139, 0.158, 19.612], [10.107, 9.759, 23.422], [3.11, 3.034, 22.038], [10.11, 3.035, 22.036], [8.356, 8.614, 23.841], [4.863, 3.365, 23.848], [4.133, 2.655, 16.404], [10.183, 9.228, 18.076], [4.847, 6.841, 20.262], [0.076, 3.93, 18.789], [4.856, 0.556, 23.794], [10.109, 8.284, 22.032], [3.109, 8.286, 22.032], [2.891, 3.736, 18.933], [8.359, 7.173, 22.317], [3.29, 5.538, 19.761], [3.041, 9.246, 17.816], [4.858, 7.173, 22.317], [3.11, 4.509, 23.424], [1.305, 1.499, 20.007], [1.36, 5.804, 23.792], [5.669, 8.999, 16.48], [6.588, 5.806, 19.738], [1.363, 9.4, 19.875], [10.017, 1.511, 18.105], [1.469, 8.093, 18.116], [9.023, 3.984, 16.584], [8.36, 3.366, 23.849], [4.102, 7.67, 14.854], [10.106, 5.756, 21.836], [1.288, 7.402, 16.121], [8.359, 1.922, 22.324], [4.907, 9.641, 19.795], [1.359, 3.363, 23.852], [3.102, 0.507, 21.837], [8.118, 9.693, 19.408], [3.109, 5.758, 21.838], [10.105, 0.507, 21.839], [3.09, 10.448, 19.729], [4.859, 8.613, 23.845], [6.606, 0.507, 21.838], [8.683, 3.021, 18.539], [4.967, 1.812, 20.234], [1.356, 0.554, 23.796], [6.611, 5.757, 21.834], [6.612, 3.036, 22.035], [3.108, 9.76, 23.422], [5.321, 1.923, 10.135], [1.468, 1.382, 16.32], [3.299, 1.304, 18.285], [2.126, 1.792, 13.787], [9.058, 5.188, 11.513], [8.691, 6.897, 12.451], [8.947, 0.34, 15.655], [4.61, 7.23, 16.991], [0.213, 5.531, 16.234], [7.157, 5.679, 15.791], [4.555, 0.33, 16.595], [7.192, 7.604, 13.959], [8.263, 4.507, 19.814], [5.922, 0.36, 14.767], [0.75, 10.071, 14.48], [6.503, 1.876, 13.373], [2.104, 8.4, 14.351], [4.376, 5.158, 16.56]]}, "structure_after_r2SCAN": {"cell_angstrom": [10.5, 10.5, 29.0], "elements": "O O O O O O O O O O Si O O Si O Si O Si Si Si O O Si O Si Si O O O O O O O O O Si Si Si Si O O O O Si Si Si Si O O O O O O Si O Si Si Si O Si Si O O O Si O O O O O O O Hf O O Hf O O O Hf Hf O Hf O Hf Hf Hf Hf O Hf O O Hf O O O Hf Hf Hf O O O O O O O O O O O O Hf Hf O Hf Hf O O O Hf O O Hf O O O O O Hf O O O O O O Hf O O Hf O O O O Hf Rb O O O O Lu Rb Lu Lu O Lu O O O O Lu Lu O", "tags": "000000101001100110010111001110000001011111110011010100101011101010111111111211222211112211212122112222211112221211221211111121212122122122112222111111111111111111", "positions_angstrom": [[5.554, 1.892, 6.125], [6.562, 4.452, 5.616], [10.26, 9.547, 7.562], [0.335, 1.472, 8.681], [4.855, 10.169, 7.489], [3.696, 0.195, 5.148], [8.522, 7.962, 16.259], [0.95, 10.071, 5.235], [1.714, 8.204, 12.183], [6.982, 8.707, 7.59], [5.445, 3.518, 6.419], [1.955, 4.046, 16.486], [7.852, 0.093, 12.287], [2.313, 3.588, 6.052], [0.058, 5.784, 7.828], [4.424, 6.511, 9.554], [9.493, 6.282, 14.445], [0.138, 5.9, 6.213], [1.889, 1.726, 8.284], [3.529, 3.971, 15.89], [4.656, 7.613, 8.394], [2.906, 5.998, 9.16], [8.137, 6.838, 15.206], [8.018, 3.838, 9.544], [2.177, 0.62, 5.609], [10.296, 10.442, 8.891], [7.647, 2.816, 11.847], [4.592, 2.334, 12.68], [6.977, 3.52, 17.564], [8.821, 9.131, 5.532], [3.919, 3.954, 5.961], [5.776, 3.847, 8.009], [0.394, 7.495, 5.863], [2.238, 0.575, 7.217], [6.264, 9.827, 5.349], [5.655, 8.607, 11.188], [7.304, 8.705, 5.977], [1.918, 0.6, 14.884], [1.201, 5.871, 9.136], [10.234, 2.752, 11.038], [8.867, 10.297, 9.716], [5.773, 5.551, 9.676], [4.648, 7.348, 10.938], [3.157, 2.856, 13.158], [7.601, 5.665, 6.059], [6.919, 4.729, 8.813], [8.411, 9.647, 11.176], [5.199, 9.36, 12.479], [7.612, 5.646, 7.681], [3.334, 4.034, 14.272], [9.173, 5.46, 5.612], [9.713, 8.642, 11.568], [2.057, 3.175, 7.6], [10.387, 9.056, 6.019], [0.898, 9.732, 9.914], [5.102, 0.3, 6.005], [8.769, 3.586, 11.058], [5.566, 8.991, 8.355], [2.246, 3.512, 11.946], [0.786, 8.46, 10.942], [7.602, 3.984, 16.092], [7.103, 7.134, 5.522], [7.266, 3.022, 14.888], [1.957, 2.213, 5.186], [1.298, 3.142, 10.707], [1.336, 4.87, 5.702], [5.629, 9.577, 9.849], [0.661, 7.132, 9.98], [3.283, 10.162, 14.976], [1.024, 4.45, 9.808], [2.338, 2.079, 9.831], [7.32, 8.282, 11.138], [4.963, 2.764, 18.393], [5.305, 4.418, 19.479], [8.622, 6.916, 20.142], [1.506, 7.052, 22.32], [6.793, 6.928, 18.164], [6.193, 1.077, 17.975], [8.505, 5.686, 23.796], [10.256, 4.387, 23.425], [5.008, 1.803, 22.324], [5.008, 5.683, 23.793], [10.2, 5.49, 19.784], [8.476, 1.604, 20.11], [1.644, 2.38, 18.012], [5.69, 8.881, 14.415], [6.754, 9.636, 23.422], [6.758, 4.39, 23.423], [10.171, 6.486, 18.021], [6.563, 0.226, 19.741], [6.754, 8.163, 22.031], [1.484, 6.457, 20.151], [1.505, 1.801, 22.325], [3.07, 6.561, 18.201], [1.504, 8.492, 23.846], [8.503, 0.434, 23.8], [8.607, 7.958, 18.263], [10.264, 0.06, 19.607], [10.253, 9.637, 23.424], [3.256, 2.913, 22.039], [10.256, 2.913, 22.037], [8.502, 8.493, 23.843], [5.009, 3.243, 23.85], [4.231, 2.568, 16.392], [10.319, 9.134, 18.078], [4.986, 6.743, 20.268], [0.213, 3.82, 18.802], [5.002, 0.434, 23.795], [10.256, 8.163, 22.033], [3.255, 8.164, 22.033], [3.032, 3.647, 18.925], [8.505, 7.051, 22.318], [3.434, 5.449, 19.75], [3.173, 9.181, 17.792], [5.004, 7.052, 22.319], [3.257, 4.387, 23.426], [1.444, 1.39, 20.013], [1.506, 5.682, 23.794], [5.782, 8.9, 16.434], [6.725, 5.751, 19.741], [1.501, 9.289, 19.869], [10.156, 1.41, 18.103], [1.617, 8.016, 18.104], [9.196, 3.91, 16.562], [8.506, 3.244, 23.85], [4.201, 7.608, 14.799], [10.253, 5.634, 21.838], [1.42, 7.324, 16.104], [8.506, 1.8, 22.325], [5.026, 9.553, 19.827], [1.505, 3.241, 23.853], [3.248, 0.385, 21.839], [8.245, 9.594, 19.4], [3.256, 5.636, 21.839], [10.251, 0.385, 21.84], [3.21, 10.361, 19.74], [5.005, 8.491, 23.846], [6.753, 0.385, 21.839], [8.821, 2.922, 18.535], [5.118, 1.738, 20.229], [1.502, 0.433, 23.798], [6.757, 5.635, 21.836], [6.758, 2.914, 22.036], [3.254, 9.638, 23.424], [5.317, 1.914, 10.109], [1.586, 1.316, 16.291], [3.414, 1.217, 18.291], [2.162, 1.718, 13.733], [9.051, 5.104, 11.537], [8.749, 6.849, 12.441], [9.053, 0.279, 15.647], [4.734, 7.124, 16.94], [0.342, 5.455, 16.204], [7.305, 5.576, 15.776], [4.623, 0.216, 16.608], [7.286, 7.545, 13.975], [8.384, 4.426, 19.766], [5.994, 0.313, 14.782], [0.836, 9.994, 14.453], [6.554, 1.778, 13.35], [2.196, 8.327, 14.33], [4.513, 5.075, 16.474]]}, "run_times": ["melt and quench of 2 cells with the learned potential PET-MAD, 64 runs (162 atoms): 2,003 to 5,338 s each on 4 vCPUs (AMD EPYC, Intel Xeon).", "r²SCAN relaxation, 128 runs (162 atoms): 145 to 901 s each on 16 vCPUs (AMD EPYC, Intel Xeon).", "HSE06 single point, 4 runs (162 atoms): 586 to 920 s each on 16 vCPUs (AMD EPYC, Intel Xeon)."]}